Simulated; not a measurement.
{"formula": "Mn6AlGe", "space_group": "P4/mmm", "property": "optical response and colour of a metal", "method": {"name": "r²SCAN", "program": "dft", "known_error": "In our tests on 21 metals, its reflectance near 633 nm missed the measured one by 4 percentage points in the median, but by 19 to 28 in copper, TiN and AuAl₂, and in an earlier test by 38 in VN."}, "notes": ["The spectrum is that of independent particles, without local fields or spin–orbit coupling. The free electrons' damping isn't calculated, but taken as 0.1 eV. The transitions between bands are smeared by 0.1 eV, and their lifetimes, which would smooth peaks and dips, are left out.", "A reflectance is a flat surface's at normal incidence, and the colour is that of its mirror reflection in daylight. They and ε are means over polarisations. The film is free-standing and has that mean ε, and the sunlight is AM1.5G. The sphere is far smaller than the wavelength, and a value for a range is a mean over photon energy.", "These are the figures of the magnetic order that is given, and can change much with that order. The plasma energy and colour can be far off if the moments are false. Its magnetic order, with its orbitals, has less symmetry than the structure, and so adds to any difference between polarisations. Domains, or warmth, would average that part out.", "The lowest plasmon is taken as the first energy at which ε₁ rises through zero with an ε₂ under 2, or under 5 if that zero is sharp. The strongest peak of energy loss can lie far higher. Over 8 eV ε₁ often grazes zero, so the plasmon can be many eV wide, and another zero could have counted. Its energy hasn't been tested against measurement.", "The remaining notes are on the crystal's structure and ground state.", "r²SCAN can give a metal moments that are too large, or that the real one lacks, and can choose the wrong order.", "r²SCAN's large moments on Mn made several metals' volumes over 5% too large in our tests."], "caution": "The crystal's structure or ground state is in some doubt; see the notes after the results.", "structure": {"cell": {"a": 3.748, "c": 7.735}, "sites": [["Mn", "1a", 0, 0, 0], ["Mn", "1b", 0, 0, 0.5], ["Mn", "4i", 0, 0.5, 0.2509], ["Al", "1c", 0.5, 0.5, 0], ["Ge", "1d", 0.5, 0.5, 0.5]], "relaxed_in": "r²SCAN", "starting_structure": "a guess, made by putting other elements into another crystal's structure, and relaxing or resizing it with learned potentials"}, "values": {"unscreened_plasma_energy_of_free_electrons_eV": 3.47, "polarisation_of_plasmon_and_onset": "across c", "lowest_plasmon_eV": 17.52, "interband_onset_eV": null, "reflectance_percent": {"450 nm": 46, "550 nm": 52, "633 nm": 54, "650 nm": 54}, "permittivity_at_633_nm": {"ε1": 1.6, "ε2": 22}, "interband_ε2": {"0.5 eV": 42, "0.75 eV": 46, "1 eV": 38, "1.25 eV": 27, "1.5 eV": 24, "2 eV": 21, "3 eV": 15, "5 eV": 8.5}, "colour_CIELAB": {"L*": 77, "a*": 0, "b*": 5, "C*": 5}, "sunlight_absorbed_by_an_opaque_piece_percent": 44, "daylight_through_a_10_nm_film_percent": 24, "width_of_hyperbolic_range_eV": null, "absorption_of_a_small_sphere_in_water_um2_per_um3": {"400 to 700 nm": 14, "700 to 1350 nm": 5.3}, "mean_interband_ε2_from_800_to_2500_nm": 36}, "ground_state": {"method": "r²SCAN", "program": "dft", "energy_above_hull_meV_per_atom": 27, "magnetic_order": "ferrimagnetic"}, "notes_on_the_results": {"notes": ["The free electrons' plasma energy is 3.47 eV (4.1 across c and 1.7 along c). The plasmon is given for light polarised across c, where the crystal conducts best. That polarisation's ε₁ first rises through zero at 1.33 eV, but with an ε₂ of 25 that is too damped to count as a plasmon. The lowest zero that is sharp, or has little loss, is the plasmon at 17.52 eV.", "For light polarised across c, the ε₂ of the transitions between bands is already over 1 at 0.3 eV, the lowest energy that is looked at, so no onset is given. A clear window, in which it stays under 1 just above the plasmon, is looked for only where the plasmon lies under 5 eV.", "At 633 nm, depending on the polarisation, it reflects 55% across c and 50% along c, a contrast of 5 points.", "The absorption of a small sphere of it in water has no strong, clear peak between 0.5 and 5 eV, but rises to 58 μm² per μm³ by 5 eV. The sphere's plasmon needs ε₁ near −3.5 and a small ε₂.", "From 0.3 eV, the lowest energy that is looked at, to 1.01 eV, ε₁ is negative for one polarisation and positive for another, and that is the widest of several such stretches. But to count as hyperbolic it has to be larger in size than ε₂ in both, and no such range is 0.05 eV wide. Within that stretch it comes nearest at 0.48 eV, where ε is −36 + 57i across c and 39 + 45i along c.", "The order of its spins splits polarisations that the structure makes alike, so its contrast between polarisations and any hyperbolic range may owe something to that order, and aren't given as values.", "The remaining notes are on the crystal's structure and ground state.", "In its magnetic order, a distortion shifts atoms by up to 0.02 Å, which is averaged out in the structure that is given."]}, "run_times": {"this_property": ["r²SCAN single point with independent-particle optics (8 atoms, 800 k-points, 65 empty bands, spin-polarised): 12 min on 16 vCPUs (AMD EPYC)."]}}